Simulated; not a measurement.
{"formula": "YNbON2", "space_group": "P1", "property": "orbital make-up of the electronic states", "method": {"name": "r²SCAN, with Löwdin's projections of the states", "program": "our DFT code", "known_error": "In our tests on 61 crystals, our DFT code and VASP agreed within 0.05 eV on a centre and 1 point on a share nine times in ten, but another choice of orbitals often changes a share by 10 to 60% of itself, and typically moves a centre by 0.1 eV, or by 0.3 for an early metal's d and 0.7 for a metal's p."}, "notes": ["Our DFT code projects the states on free atoms' orbitals, made orthogonal by Löwdin's method, and our own script averages over energy, so counts and shares are approximate.", "A shell's centre is the mean energy of the middle 80% of its filled states, over all its element's atoms, and its marks are the means around their 10% and 90% points. Its count includes its share of the bonds, so a formally empty shell has one too.", "What a shell has below the lowest energy that is counted, as in the 2s bands of N, O and F, is left out, so its count can be short.", "Energies are from the valence-band top, and states are counted down to −12 eV. A shell may have gaps between its marks, so its centre is a mean and needn't be a level. Weight in a distant band can pull a mark far out, and the centre too.", "The shares of the highest filled and the lowest empty state are means over any states that are degenerate with them. Those within 0.3 eV can differ, since a flatter band nearby can outweigh that state.", "The rest of the states lies in shells that aren't named, such as most elements' outer s, or in no orbital, as between the atoms. Most metals' empty p shells aren't projected on, so their neighbours' counts and shares take in part of that weight.", "The d shell of Y is wide enough to take in part of the neighbours' states, so its weight in the filled states can be too high.", "The remaining notes are on the crystal's structure and ground state.", "The gap in r²SCAN is typically 20 to 30% too narrow, by our tests."], "structure": {"cell": {"a": 7.886, "b": 7.897, "c": 7.991, "alpha": 87.7, "beta": 89.93, "gamma": 89.83}, "sites": [["Y", "1a", 0, 0, 0], ["Y", "1a", 0.0062, 0.4929, 0.0077], ["Y", "1a", 0.0036, 0.9844, 0.5162], ["Y", "1a", 0.0112, 0.5124, 0.5017], ["Y", "1a", 0.4997, 0.4205, 0.4596], ["Y", "1a", 0.5087, 0.9437, 0.438], ["Y", "1a", 0.5046, 0.4349, 0.9483], ["Y", "1a", 0.5149, 0.9324, 0.9611], ["Nb", "1a", 0.2474, 0.2059, 0.2197], ["Nb", "1a", 0.2511, 0.2077, 0.7183], ["Nb", "1a", 0.2596, 0.734, 0.7208], ["Nb", "1a", 0.2701, 0.7162, 0.2128], ["Nb", "1a", 0.7411, 0.6977, 0.2235], ["Nb", "1a", 0.7415, 0.7132, 0.714], ["Nb", "1a", 0.7617, 0.2268, 0.7132], ["Nb", "1a", 0.774, 0.227, 0.2289], ["O", "1a", 0.0086, 0.7502, 0.1558], ["O", "1a", 0.0111, 0.6344, 0.7655], ["O", "1a", 0.1988, 0.4644, 0.2907], ["O", "1a", 0.3227, 0.4615, 0.6861], ["O", "1a", 0.5047, 0.2914, 0.2023], ["O", "1a", 0.507, 0.1783, 0.8147], ["O", "1a", 0.693, 0.9627, 0.1858], ["O", "1a", 0.8162, 0.9612, 0.7882], ["N", "1a", 0.0067, 0.1382, 0.268], ["N", "1a", 0.0072, 0.2536, 0.6691], ["N", "1a", 0.2, 0.7598, 0.489], ["N", "1a", 0.1975, 0.9636, 0.7862], ["N", "1a", 0.2072, 0.2701, 0.9896], ["N", "1a", 0.3096, 0.6563, 0.987], ["N", "1a", 0.3164, 0.9641, 0.1831], ["N", "1a", 0.3165, 0.1689, 0.4906], ["N", "1a", 0.5059, 0.6731, 0.3001], ["N", "1a", 0.5076, 0.7904, 0.6981], ["N", "1a", 0.6967, 0.1612, 0.4903], ["N", "1a", 0.6975, 0.4651, 0.684], ["N", "1a", 0.7081, 0.6666, 0.9863], ["N", "1a", 0.8049, 0.2582, 0.99], ["N", "1a", 0.8179, 0.4638, 0.2851], ["N", "1a", 0.8147, 0.7656, 0.4858]], "relaxed_in": "r²SCAN", "starting_structure": "a calculated one from the Open Quantum Materials Database"}, "values": {"filled_shells": {"Y 4d": {"electrons_per_atom": 1.2, "centre_eV": -2.95, "lower_mark_eV": -4.8, "upper_mark_eV": -1.0}, "Nb 4d": {"electrons_per_atom": 2.8, "centre_eV": -3.59, "lower_mark_eV": -5.1, "upper_mark_eV": -1.4}, "O 2p": {"electrons_per_atom": 4.9, "centre_eV": -3.49, "lower_mark_eV": -5.1, "upper_mark_eV": -1.5}, "N 2p": {"electrons_per_atom": 4.1, "centre_eV": -2.23, "lower_mark_eV": -4.4, "upper_mark_eV": -0.6}}, "shares_within_0.3_eV_of_the_valence_band_top_percent": {"N 2p": 84, "Y 4d": 5, "O 2p": 4, "Nb 4d": 3, "the rest": 4}, "shares_within_0.3_eV_of_the_conduction_band_bottom_percent": {"Nb 4d": 84, "N 2p": 7, "Y 4d": 4, "O 2p": 3, "the rest": 2}, "shares_of_the_highest_filled_state_percent": {"N 2p": 88, "Y 4d": 5, "Nb 4d": 2, "O 2p": 2, "the rest": 3}, "shares_of_the_lowest_empty_state_percent": {"Nb 4d": 89, "N 2p": 5, "Y 4d": 4, "O 2p": 1, "the rest": 1}}, "ground_state": {"method": "r²SCAN", "program": "our DFT code", "energy_above_hull_meV_per_atom": 48, "magnetic_order": "none"}, "run_times": {"this_property": ["Our DFT code, r²SCAN single point with density of states (40 atoms, 4×4×4 k-mesh, 7×7×7 k-mesh for the density of states): 11 min on 16 vCPUs (Intel Xeon)."]}}